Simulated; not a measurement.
{"formula": "YPt2Al3", "space_group": "C2/m", "property": "electric field gradients and quadrupole couplings", "method": {"name": "r²SCAN", "program": "dft", "known_error": "These runs use's own PAW data, which differ from the ground state's."}, "notes": ["The gradients are for atoms at rest. Vzz is the tensor's principal value of largest size. A coupling is the size of eQVzz/h, for the isotope's tabulated quadrupole moment Q (Stone, IAEA, INDC(NDS)-0833, 2021). A site's number counts its element's sites in the structure's order.", "Spin–orbit coupling is left out, which can move the gradients at and beside Pt. In our tests it moved some heavy elements' by next to nothing, and Bi's in Bi₂Se₃ by over half."], "caution": "Some of these results are doubtful; see the notes after them.", "structure": {"cell": {"a": 16.499, "b": 4.113, "c": 9.975, "beta": 107.15}, "sites": [["Y", "2a", 0, 0, 0], ["Y", "4i", 0.1563, 0, 0.7049], ["Pt", "4i", 0.1986, 0, 0.1286], ["Pt", "4i", 0.3606, 0, 0.5475], ["Pt", "4i", 0.4751, 0, 0.2206], ["Al", "2d", 0, 0.5, 0.5], ["Al", "4i", 0.0434, 0, 0.3529], ["Al", "4i", 0.2162, 0, 0.391], ["Al", "4i", 0.3285, 0, 0.0384], ["Al", "4i", 0.3709, 0, 0.7995]], "relaxed_in": "r²SCAN", "starting_structure": "a calculated one from the Alexandria database"}, "values": {"sites": {"Y1": {"Vzz_1e21_V_per_m2": -1.24, "asymmetry": 0.53}, "Y2": {"Vzz_1e21_V_per_m2": -4.13, "asymmetry": 0.88}, "Pt1": {"Vzz_1e21_V_per_m2": 6.11, "asymmetry": 0.86, "Vzz_axis": "towards a neighbouring Al"}, "Pt2": {"Vzz_1e21_V_per_m2": -7.68, "asymmetry": 0.29, "Vzz_axis": "along b"}, "Pt3": {"Vzz_1e21_V_per_m2": -8.59, "asymmetry": 0.42, "Vzz_axis": "towards a neighbouring Al"}, "Al1": {"Vzz_1e21_V_per_m2": -2.58, "asymmetry": 0.69, "isotope": "27Al", "quadrupole_coupling_size_MHz": 9.16, "highest_NQR_line_MHz": 2.55}, "Al2": {"Vzz_1e21_V_per_m2": 3.55, "asymmetry": 0.37, "isotope": "27Al", "quadrupole_coupling_size_MHz": 12.6, "highest_NQR_line_MHz": 3.69}, "Al3": {"Vzz_1e21_V_per_m2": -1.08, "asymmetry": 0.22, "isotope": "27Al", "quadrupole_coupling_size_MHz": 3.82, "highest_NQR_line_MHz": 1.14}, "Al4": {"Vzz_1e21_V_per_m2": 0.77, "asymmetry": 0.56, "isotope": "27Al", "quadrupole_coupling_size_MHz": 2.74, "highest_NQR_line_MHz": 0.78}, "Al5": {"Vzz_1e21_V_per_m2": -1.56, "asymmetry": 0.61, "isotope": "27Al", "quadrupole_coupling_size_MHz": 5.53, "highest_NQR_line_MHz": 1.56}}}, "ground_state": {"method": "r²SCAN", "program": "dft", "energy_above_hull_meV_per_atom": 34, "magnetic_order": "none"}, "notes_on_the_results": {"notes": ["By Löwdin's projections in the DFT code, Pt1's d orbitals hold 9.06 electrons, and dxy + dx²−y² − (dxz + dyz)/2 − dz² is +0.01, with z along the axis of Vzz; Pt2's d orbitals hold 9.05 electrons, and dxy + dx²−y² − (dxz + dyz)/2 − dz² is 0.00, with z along the axis of Vzz; Pt3's d orbitals hold 9.04 electrons, and dxy + dx²−y² − (dxz + dyz)/2 − dz² is +0.02, with z along the axis of Vzz. These counts move charge from anions to cations, so they compare only between sites with like neighbours, and to about 0.03 electron. A positive imbalance makes Vzz more positive, but uneven p orbitals, which aren't counted, often outweigh it.", "The gradient at Pt1, Pt2 and Pt3 is what is left of large parts that cancel.", "At Y1, Y2, Al1, Al2, Al3, Al4 and Al5, a coarser mesh of k-points may change the gradient by up to a quarter, or by 0.04 × 10²¹ V/m² where it is small.", "We haven't compared a gradient at Pt1, Pt2 and Pt3 with measurement, so the known error doesn't cover it.", "Where the asymmetry is near 1, Vzz's sign and axis say little.", "The remaining notes are on the crystal's structure and ground state.", "Another structure of this formula, one built by analogy with a form of YNi₂Al₃, in space group P6/mmm, lies 12 meV per atom below the crystal."]}, "run_times": {"this_property": ["r²SCAN single point with electric field gradients (18 atoms, 768 k-points): 82 s on 16 vCPUs (Intel Xeon).", "r²SCAN single point with electric field gradients on a coarser k-mesh as a check (18 atoms, 288 k-points): 1.8 min on 4 vCPUs (Intel Xeon).", "r²SCAN single point (18 atoms, 288 k-points): 22 s on 16 vCPUs (AMD EPYC).", "Together these used 35 vCPU-minutes."]}}